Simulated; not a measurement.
{"formula": "ZrMnPt6", "space_group": "P4/mmm", "property": "orbital make-up of the electronic states", "method": {"name": "r²SCAN, with Löwdin's projections of the states", "program": "our DFT code", "known_error": "In our tests on 61 crystals, our DFT code and VASP agreed within 0.05 eV on a centre and 1 point on a share nine times in ten, but another choice of orbitals often changes a share by 10 to 60% of itself, and typically moves a centre by 0.1 eV, or by 0.3 for an early metal's d and 0.7 for a metal's p."}, "notes": ["Our DFT code projects the states on free atoms' orbitals, made orthogonal by Löwdin's method, and our own script averages over energy, so counts and shares are approximate.", "A shell's centre is the mean energy of the middle 80% of its filled states, over all its element's atoms, and its marks are the means around their 10% and 90% points. Its count includes its share of the bonds, so a formally empty shell has one too.", "Energies are from the Fermi level, and states are counted down to −12 eV, or −17 for Zr 4d. A shell may have gaps between its marks, so its centre is a mean and needn't be a level. Weight in a distant band can pull a mark far out, and the centre too.", "Densities of states are of both spins, and are converged to about 5%, except beside narrow peaks and in dips. Those at the Fermi level are averaged over about 0.1 eV, so beside a steep edge they take in its tail.", "The rest of the states lies in shells that aren't named, such as most elements' outer s, or in no orbital, as between the atoms. Most metals' empty p shells aren't projected on, so their neighbours' counts and shares take in part of that weight.", "These states are calculated without spin–orbit coupling, which would split Pt 5d.", "The remaining notes are on the crystal's structure and ground state.", "r²SCAN can give a metal moments that are too large, or that the real one lacks, and can choose the wrong order."], "values": {"filled_shells": {"Zr 4d": {"electrons_per_atom": 2.9, "centre_eV": -3.67, "lower_mark_eV": -6.3, "upper_mark_eV": -0.9}, "Mn 3d": {"electrons_per_atom": 5.4, "centre_eV": -2.9, "lower_mark_eV": -5.2, "upper_mark_eV": -1.1}, "Pt 5d": {"electrons_per_atom": 9.0, "centre_eV": -3.47, "lower_mark_eV": -5.8, "upper_mark_eV": -1.1}}, "states_at_the_fermi_level_per_eV_per_atom": 0.68, "mean_states_per_eV_per_atom_in_ranges_from_the_fermi_level": {"−1.5 to 0 eV": 0.9, "−0.3 to 0 eV": 0.77, "0 to 0.3 eV": 0.52, "0 to 1.5 eV": 0.2}, "shares_at_the_fermi_level_percent": {"Pt 5d": 81, "Zr 4d": 4, "Mn 3d": 4, "the rest": 11}, "states_at_the_fermi_level_per_eV_per_atom_of_its_element": {"Zr 4d": 0.23, "Mn 3d": 0.21, "Pt 5d": 0.74}}, "structure": {"cell": {"a": 3.977, "c": 7.909}, "sites": [["Zr", "1a", 0, 0, 0], ["Mn", "1b", 0, 0, 0.5], ["Pt", "1c", 0.5, 0.5, 0], ["Pt", "1d", 0.5, 0.5, 0.5], ["Pt", "4i", 0, 0.5, 0.2539]], "relaxed_in": "r²SCAN", "starting_structure": "a calculated one from the Alexandria database"}, "ground_state": {"method": "r²SCAN", "program": "our DFT code", "energy_above_hull_meV_per_atom": 0, "magnetic_order": "ferromagnetic"}, "notes_on_the_results": {"notes": ["Within 1.5 eV of the Fermi level the density of states, per eV and atom and averaged over about 0.1 eV, is highest (1.19) at −1.35 eV. Within 1.5 eV of the Fermi level it is lowest (0.066) at +1.10 eV."]}, "run_times": {"this_property": ["Our DFT code, r²SCAN single point with density of states (8 atoms, 405 k-points, 2,601-point k-mesh for the density of states, spin-polarised): 31 s on 16 vCPUs (AMD EPYC)."]}}